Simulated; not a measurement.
{"material": "amorphous Ta₇₀Si₃₀ oxide", "family": "amorphous high-κ oxides", "design": {"base": "Ta", "second": "Si", "second_percent": 30, "third": null, "third_percent": 0, "fourth": null, "fourth_percent": 0, "nitrogen": 0}, "nominal_atomic_percent": {"O": 70.15, "Si": 8.96, "Ta": 20.9}, "method": "One cell of this glass, which learned potentials quenched from the melt and DFT then relaxed. One cell's values scatter about the glass's. Springs kept the hot anions from pairing. So fast a quench leaves more disorder than a real glass has, and the composition may really crystallise or unmix. VASP then calculated the cells in r²SCAN+rVV10 at one k-point, without spin. A cell counts as relaxed if no force is over 0.15 eV/Å. A learned potential proposes how the ions follow a strain or a field, and directions in which it slides are pinned. That can leave one cell's modulus a fifth too high. The moduli are Voigt's averages, an upper bound. Neighbours are counted within 1.32 times the cation's usual distance to its three nearest anions, and their means are over the cations. The mean bond length averages each kind of bond's median. The formation energy is from the elements' crystals and molecules, whose runs had their own cutoff and k-meshes, with no correction. The electrons' responses are plain r²SCAN's. The spectrum is of independent electrons on a finer mesh, with the empty bands raised by HSE06's shift. Tauc's line is fitted where α is 30,000 to 200,000 per cm, and no gap is given where it ends well below the cells' lowest transitions. The index is at 633 nm, from ε∞ in a finite field, with that spectrum's dispersion.", "check_against_measurements": {"summary": "Against measurements on dense films and bulk glasses of oxides and oxynitrides, this method's mean error, and its root-mean-square error in a change, were: density 1% low and 5% (45 cases); Young's modulus 18% low and 21% (29 cases); index 1% high and 3% (34 cases); dielectric constant κ 3% low and 37% (76 cases); Tauc gap 13% low and 23% (31 cases, and 1 with no value). Over amorphous materials of all sorts, they were 1% high and 2% for 50 bond lengths, and 1% high and 13% for 53 coordination numbers. No formation energy or thermal conductivity was compared.", "properties": {"density": {"bar": "met", "least_change_taken_as_resolved": "12%"}, "Young's modulus": {"bar": "missed, with an error in a change of 21% (23% among films), against a bar of 11% and 64% for predicting no change", "least_change_taken_as_resolved": "26%"}, "refractive index": {"bar": "missed, with an error in a change of 4.1% among films, against a bar of 3.5% and 19% for predicting no change", "least_change_taken_as_resolved": "7%"}, "dielectric constant κ": {"bar": "missed, with an error in a change of 37% (45% among films), against a bar of 15% and 90% for predicting no change", "least_change_taken_as_resolved": "57%"}, "Tauc gap": {"bar": "missed, with an error in a change of 23%, against a bar of 9% and 39% for predicting no change", "least_change_taken_as_resolved": "26%"}, "mean bond length": {"bar": "missed, with an error in a change of 2.7% among films, against a bar of 2% and 22% for predicting no change", "least_change_taken_as_resolved": "4%"}, "mean coordination number": {"bar": "missed, with an error in a change of 13% (15% among films), against a bar of 10% and 69% for predicting no change", "least_change_taken_as_resolved": "17%"}}}, "atoms_in_the_cell": {"O": 68, "Si": 9, "Ta": 20}, "density_g_per_cm3": 6.058, "youngs_modulus_gpa": 101.33, "mean_coordination": 5.103, "mean_bond_length_angstrom": 1.858, "formation_energy_ev_per_atom": -3.032, "static_dielectric_constant": 13.76, "refractive_index": 1.942, "tauc_gap_ev": 4.858, "bulk_modulus_gpa": 73.013, "shear_modulus_gpa": 39.935, "electronic_dielectric_constant": 3.636, "hse06_gap_between_levels_at_gamma_ev": 4.941, "failures": [], "structure_from_the_learned_potential": {"cubic_cell_side_angstrom": 11.127, "positions_angstrom": {"O": [[5.831, 8.32, 7.174], [5.853, 1.362, 4.509], [1.598, 6.448, 5.076], [2.651, 8.676, 11.004], [8.552, 2.169, 4.405], [11.111, 10.021, 8.231], [9.847, 2.062, 2.183], [4.908, 0.536, 0.799], [8.974, 7.037, 3.198], [1.287, 3.031, 5.047], [7.234, 5.906, 7.814], [8.846, 8.235, 10.264], [3.754, 7.527, 8.618], [4.151, 10.889, 6.1], [0.089, 9.134, 11.029], [3.136, 8.502, 6.4], [0.881, 7.455, 9.152], [4.567, 7.156, 4.42], [9.441, 0.782, 8.834], [6.219, 7.217, 9.862], [8.818, 3.097, 0.093], [7.277, 10.319, 10.077], [5.305, 4.82, 1.773], [2.602, 0.553, 10.538], [10.86, 4.338, 1.182], [3.982, 6.386, 0.086], [1.828, 2.922, 0.089], [10.089, 1.893, 6.561], [5.359, 9.191, 0.345], [5.91, 11.071, 7.678], [2.415, 7.675, 2.715], [7.748, 8.875, 4.727], [4.259, 4.578, 4.201], [4.437, 10.694, 3.211], [6.728, 5.513, 4.386], [0.849, 1.795, 9.03], [8.076, 9.257, 1.7], [2.358, 10.257, 1.77], [5.536, 2.991, 7.15], [1.974, 5.14, 9.977], [2.345, 0.998, 3.913], [7.523, 1.468, 6.705], [3.296, 2.634, 8.971], [1.334, 0.75, 6.44], [3.535, 2.211, 6.091], [4.637, 5.085, 8.914], [4.043, 10.097, 9.166], [8.566, 4.354, 2.47], [7.325, 1.153, 2.285], [10.919, 8.782, 2.56], [2.227, 9.608, 4.326], [8.745, 6.534, 5.793], [10.49, 4.928, 4.436], [6.737, 4.439, 10.488], [4.924, 5.595, 6.472], [1.208, 6.695, 0.664], [7.201, 2.029, 9.422], [10.214, 8.967, 5.214], [6.92, 6.967, 1.105], [8.84, 4.175, 8.888], [10.917, 4.979, 7.14], [8.398, 9.9, 7.469], [4.389, 2.564, 2.517], [2.66, 4.573, 2.125], [8.53, 4.029, 6.118], [2.402, 4.591, 6.891], [9.292, 10.938, 3.447], [9.613, 7.378, 7.906]], "Si": [[2.805, 10.693, 3.312], [8.656, 2.393, 5.992], [9.505, 3.48, 1.48], [2.141, 1.68, 5.382], [2.184, 1.972, 9.963], [4.141, 4.153, 2.652], [5.216, 5.718, 4.873], [7.869, 3.397, 9.961], [8.759, 1.275, 3.087]], "Ta": [[8.654, 5.461, 4.05], [10.54, 8.594, 9.364], [2.583, 6.971, 9.964], [4.373, 9.524, 7.384], [5.41, 1.284, 6.278], [7.624, 0.293, 8.624], [1.247, 8.514, 1.434], [2.793, 7.801, 4.605], [7.241, 8.668, 0.092], [5.446, 1.029, 2.538], [8.816, 8.512, 6.264], [3.923, 3.843, 7.666], [9.124, 9.041, 3.318], [0.863, 4.774, 5.641], [5.579, 6.638, 8.135], [5.779, 5.819, 0.227], [3.836, 10.271, 11.043], [9.063, 5.441, 7.475], [11.054, 0.776, 7.791], [1.48, 4.705, 0.656]]}}, "structure_relaxed_by_dft": {"cubic_cell_side_angstrom": 11.078, "positions_angstrom": {"O": [[5.84, 8.296, 7.134], [5.849, 1.369, 4.461], [1.583, 6.419, 5.003], [2.621, 8.642, 10.913], [8.526, 2.169, 4.365], [0.017, 10.014, 8.2], [9.847, 2.035, 2.164], [4.861, 0.596, 0.751], [8.923, 6.98, 3.193], [1.306, 3.024, 5.004], [7.226, 5.926, 7.836], [8.8, 8.165, 10.245], [3.743, 7.549, 8.565], [4.144, 10.854, 6.037], [0.081, 9.148, 10.969], [3.142, 8.456, 6.334], [0.862, 7.451, 9.094], [4.577, 7.123, 4.379], [9.402, 0.817, 8.814], [6.158, 7.215, 9.863], [8.759, 3.013, 0.08], [7.253, 10.259, 10.059], [5.244, 4.768, 1.789], [2.524, 0.524, 10.444], [10.787, 4.321, 1.118], [3.899, 6.329, 0.107], [1.902, 2.914, 0.134], [10.068, 1.922, 6.524], [5.325, 9.181, 0.382], [5.896, 11.004, 7.629], [2.47, 7.662, 2.646], [7.693, 8.844, 4.725], [4.214, 4.532, 4.229], [4.446, 10.623, 3.175], [6.687, 5.435, 4.372], [0.837, 1.901, 8.993], [8.025, 9.203, 1.722], [2.355, 10.241, 1.738], [5.56, 3.015, 7.104], [1.906, 5.115, 9.903], [2.36, 1.005, 3.893], [7.51, 1.44, 6.667], [3.329, 2.614, 8.952], [1.354, 0.756, 6.429], [3.545, 2.212, 6.085], [4.591, 5.094, 8.918], [4.054, 10.076, 9.124], [8.509, 4.307, 2.427], [7.321, 1.14, 2.244], [10.875, 8.718, 2.558], [2.192, 9.57, 4.283], [8.693, 6.488, 5.773], [10.431, 4.871, 4.417], [6.704, 4.417, 10.451], [4.917, 5.584, 6.47], [1.179, 6.685, 0.645], [7.104, 2.005, 9.378], [10.171, 8.866, 5.203], [6.849, 6.915, 1.15], [8.787, 4.11, 8.831], [10.889, 4.943, 7.128], [8.4, 9.831, 7.507], [4.32, 2.525, 2.533], [2.602, 4.566, 2.172], [8.468, 4.02, 6.076], [2.418, 4.581, 6.85], [9.273, 10.875, 3.459], [9.581, 7.321, 7.876]], "Si": [[2.81, 10.654, 3.289], [8.628, 2.385, 5.952], [9.462, 3.436, 1.445], [2.155, 1.678, 5.362], [2.179, 1.986, 9.924], [4.077, 4.112, 2.677], [5.184, 5.683, 4.861], [7.809, 3.356, 9.911], [8.746, 1.253, 3.059]], "Ta": [[8.6, 5.384, 4.027], [10.47, 8.59, 9.317], [2.554, 6.936, 9.891], [4.362, 9.492, 7.342], [5.421, 1.292, 6.236], [7.591, 0.28, 8.606], [1.242, 8.495, 1.407], [2.794, 7.767, 4.544], [7.185, 8.599, 0.117], [5.437, 1.028, 2.501], [8.759, 8.444, 6.256], [3.929, 3.829, 7.634], [9.082, 8.974, 3.32], [0.87, 4.756, 5.61], [5.551, 6.628, 8.114], [5.712, 5.773, 0.247], [3.794, 10.247, 11.0], [9.034, 5.399, 7.446], [11.022, 0.817, 7.775], [1.471, 4.696, 0.653]]}}, "run_times": ["melt and quench on the learned potential PET-MAD-S 1.6 (with VASP's single points, to correct its pressure), 6 runs (97 to 104 atoms): 3,472 to 9,896 s each on 4 vCPUs (AMD EPYC, Intel Xeon).", "r²SCAN+rVV10 relaxation in VASP, 6 runs (97 to 104 atoms): 358 to 1,567 s each on 16 vCPUs (AMD EPYC, Intel Xeon).", "r²SCAN response to a field in VASP, 4 runs (97 to 104 atoms): 1,051 to 2,190 s each on 16 vCPUs (AMD EPYC, Intel Xeon).", "r²SCAN+rVV10 force constants in VASP, 4 runs (97 to 104 atoms): 656 to 841 s each on 16 vCPUs (AMD EPYC, Intel Xeon).", "r²SCAN+rVV10 elastic constants in VASP, 6 runs (97 to 104 atoms): 760 to 1,418 s each on 16 vCPUs (AMD EPYC, Intel Xeon).", "HSE06 levels in VASP, 4 runs (97 to 104 atoms): 183 to 288 s each on 16 vCPUs (AMD EPYC, Intel Xeon).", "r²SCAN optical spectrum in VASP, 4 runs (97 to 104 atoms): 427 to 1,349 s each on 16 vCPUs (AMD EPYC, Intel Xeon)."]}